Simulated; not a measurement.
{"formula": "Ti4MoAu3", "space_group": "P4/mmm", "property": "Mössbauer parameters", "of": {"nucleus": "197Au"}, "method": {"name": "r²SCAN", "program": "dft", "known_error": "Those of linear gold(I) were 11 to 38% too small, and those of square-planar gold(III) up to 1.9 mm/s off, most of all where the measured one is near zero. These runs use the DFT code's usual PAW data, as the ground state did."}, "notes": ["The hyperfine field rests on the calculated magnetic order, leaves out its orbital and dipolar parts, which can be as large, and isn't given as a value. It has hardly been tested at this nucleus, and may be several times off.", "Spin–orbit coupling is left out, which can move the gradients at and beside Au. In our tests it moved some heavy elements' by next to nothing, and Bi's in Bi₂Se₃ by over half.", "The gradients are those of the magnetic state, whose order, uneven filling of the orbitals or slight distortion can give a site a gradient or an asymmetry that the structure's symmetry forbids.", "The line was fitted to shifts from −1.47 to +2.45 mm/s, so one outside that range may be further off.", "The remaining notes are on the crystal's structure and ground state.", "r²SCAN can give a metal moments that are too large, or that the real one lacks, and can choose the wrong order."], "values": {"sites": {"Au1": {"isomer_shift_mm_per_s": null, "quadrupole_splitting_mm_per_s": -0.09, "Vzz_1e21_V_per_m2": -0.82, "asymmetry": 0, "Vzz_axis": "along c", "contact_hyperfine_field_T": null}, "Au2": {"isomer_shift_mm_per_s": null, "quadrupole_splitting_mm_per_s": -1.76, "Vzz_1e21_V_per_m2": -16.6, "asymmetry": 0, "Vzz_axis": "along c", "contact_hyperfine_field_T": null}}}, "structure": {"cell": {"a": 3.175, "c": 13.338}, "sites": [["Ti", "2g", 0, 0, 0.1108], ["Ti", "2g", 0, 0, 0.3702], ["Mo", "1c", 0.5, 0.5, 0], ["Au", "1d", 0.5, 0.5, 0.5], ["Au", "2h", 0.5, 0.5, 0.237]], "relaxed_in": "r²SCAN", "starting_structure": "a calculated one from the Alexandria database"}, "ground_state": {"method": "r²SCAN", "program": "dft", "energy_above_hull_meV_per_atom": 53, "magnetic_order": "ferromagnetic"}, "notes_on_the_results": {"notes": ["The parameters are for atoms at rest. Velocities are for the γ ray of 77.3 keV. The splitting has the sign of eQVzz, for the ground level's tabulated quadrupole moment Q of +547 mb (Stone, IAEA, INDC(NDS)-0833, 2021). A site's number counts its element's sites in the structure's order.", "At Au1 the isomer shift comes out as +5.16 mm/s.", "At Au1 the calculation gives a contact hyperfine field of −85.1 T, counted as positive along the crystal's net spin moment.", "At Au2 the isomer shift comes out as +5.20 mm/s.", "At Au2 the calculation gives a contact hyperfine field of −40.1 T, counted as positive along the crystal's net spin moment.", "By Löwdin's projections in the DFT code, Au1's d orbitals hold 9.60 electrons, and dxy + dx²−y² − (dxz + dyz)/2 − dz² is +0.01, with z along the axis of Vzz; Au2's d orbitals hold 9.58 electrons, and dxy + dx²−y² − (dxz + dyz)/2 − dz² is +0.03, with z along the axis of Vzz. These counts move charge from anions to cations, so they compare only between sites with like neighbours, and to about 0.03 electron. A positive imbalance makes Vzz more positive, but uneven p orbitals, which aren't counted, often outweigh it.", "The isomer shift is against a source in Pt, from the density at the nucleus by a straight line that is fitted to the measured shifts of 12 sites. It misses those by nearly a fifth of their range, so the shift isn't given as a value."]}, "run_times": {"this_property": ["r²SCAN single point with electric field gradients (8 atoms, 2,888 k-points, spin-polarised): 32 s on 16 vCPUs (Intel Xeon).", "r²SCAN single point with electric field gradients on a coarser k-mesh as a check (8 atoms, 1,350 k-points, spin-polarised): 4.5 min on 4 vCPUs (Intel Xeon).", "r²SCAN single point (8 atoms, 676 k-points, spin-polarised): 2.0 min on 4 vCPUs (Intel Xeon).", "Together these used 34 vCPU-minutes."]}}